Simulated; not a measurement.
{"formula": "Cs2Ag2HfTe4", "space_group": "C222", "property": "electric field gradients and quadrupole couplings", "method": {"name": "r²SCAN+rVV10", "program": "dft", "known_error": "In our tests on 74 crystals, 83 quadrupole couplings of various elements lay typically 10% from the measured ones, and within 25% four times in five, though small ones can be far off."}, "notes": ["The gradients are for atoms at rest. Vzz is the tensor's principal value of largest size. A coupling is the size of eQVzz/h, for the isotope's tabulated quadrupole moment Q (Stone, IAEA, INDC(NDS)-0833, 2021). A site's number counts its element's sites in the structure's order.", "Spin–orbit coupling is left out, which can move the gradients at and beside Hf and Te. In our tests it moved some heavy elements' by next to nothing, and Bi's in Bi₂Se₃ by over half.", "The remaining notes are on the crystal's structure and ground state.", "r²SCAN+rVV10 puts Cu's and Ag's filled d levels too high, so such a compound's gap is typically 0.6 to 1.1 eV too narrow, and can close."], "values": {"sites": {"Cs": {"Vzz_1e21_V_per_m2": -3.37, "asymmetry": 0.37, "Vzz_axis": "at 30° to its shortest bond (to Te)", "isotope": "133Cs", "quadrupole_coupling_size_MHz": 0.28, "highest_NQR_line_MHz": 0.059}, "Ag1": {"Vzz_1e21_V_per_m2": -2.88, "asymmetry": 0.62}, "Ag2": {"Vzz_1e21_V_per_m2": -2.92, "asymmetry": 0.65}, "Hf": {"Vzz_1e21_V_per_m2": -1.65, "asymmetry": 0.11, "isotope": "177Hf", "quadrupole_coupling_size_MHz": 134, "highest_NQR_line_MHz": 28.8}, "Te": {"Vzz_1e21_V_per_m2": 15.2, "asymmetry": 0.74}}}, "structure": {"cell": {"a": 6.541, "b": 15.196, "c": 6.534}, "sites": [["Cs", "4k", 0.25, 0.25, 0.2612], ["Ag", "2a", 0, 0, 0], ["Ag", "2c", 0.5, 0, 0.5], ["Hf", "2b", 0, 0.5, 0], ["Te", "8l", 0.2405, 0.3943, 0.7608]], "relaxed_in": "r²SCAN+rVV10", "starting_structure": "a calculated one, made by putting other elements into a structure from the Materials Project or the Crystallography Open Database and relaxing it with the learned potential PET-OMat"}, "ground_state": {"method": "r²SCAN+rVV10", "program": "dft", "energy_above_hull_meV_per_atom": 0, "magnetic_order": "none"}, "run_times": {"this_property": ["r²SCAN+rVV10 single point with electric field gradients (9 atoms, 120 k-points): 49 s on 4 vCPUs (Intel Xeon)."]}}